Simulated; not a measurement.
{"formula": "Ni2Pt6Sn", "space_group": "C2/m", "property": "electric field gradients and quadrupole couplings", "method": {"name": "r²SCAN", "program": "our DFT code", "known_error": "These runs use our DFT code's usual PAW data, as the ground state did."}, "notes": ["The gradients are for atoms at rest. Vzz is the tensor's principal value of largest size. A coupling is the size of eQVzz/h, for the isotope's tabulated quadrupole moment Q (Stone, IAEA, INDC(NDS)-0833, 2021). A site's number counts its element's sites in the structure's order.", "Spin–orbit coupling is left out, which can move the gradients at and beside Pt and Sn. In our tests it moved some heavy elements' by next to nothing, and Bi's in Bi₂Se₃ by over half.", "The gradients are those of the magnetic state, whose order, uneven filling of the orbitals or slight distortion can give a site a gradient or an asymmetry that the structure's symmetry forbids. Where it makes a site's atoms differ, the largest is given. An NQR line leaves out the hyperfine field of that order, which would split it.", "The remaining notes are on the crystal's structure and ground state.", "r²SCAN can give a metal moments that are too large, or that the real one lacks, and can choose the wrong order."], "caution": "Some of these results are doubtful; see the notes after them.", "values": {"sites": {"Ni": {"Vzz_1e21_V_per_m2": 2.66, "asymmetry": 0.6, "isotope": "61Ni", "quadrupole_coupling_size_MHz": 10.4, "highest_NQR_line_MHz": 5.52}, "Pt1": {"Vzz_1e21_V_per_m2": 6.57, "asymmetry": 0.03, "Vzz_axis": "along its bonds to Pt and Sn"}, "Pt2": {"Vzz_1e21_V_per_m2": 1.68, "asymmetry": 0.69, "Vzz_axis": "at 37° to its shortest bond (to Ni)"}, "Pt3": {"Vzz_1e21_V_per_m2": 12.3, "asymmetry": 0.43, "Vzz_axis": "at 47° to its shortest bond (to Sn)"}, "Sn": {"Vzz_1e21_V_per_m2": -8.41, "asymmetry": 0.11}}}, "structure": {"cell": {"a": 8.633, "b": 3.941, "c": 8.22, "beta": 106.69}, "sites": [["Ni", "4i", 0.3221, 0, 0.761], ["Pt", "4i", 0.0047, 0, 0.3266], ["Pt", "4i", 0.3356, 0, 0.4488], ["Pt", "4i", 0.336, 0, 0.109], ["Sn", "2a", 0, 0, 0]], "relaxed_in": "r²SCAN", "starting_structure": "a calculated one from the Alexandria database"}, "ground_state": {"method": "r²SCAN", "program": "our DFT code", "energy_above_hull_meV_per_atom": 52, "magnetic_order": "antiferromagnetic", "kind_of_order_is_decided_in_this_method": false}, "notes_on_the_results": {"notes": ["At Pt2, a coarser mesh of k-points changes the gradient by 6%.", "By Löwdin's projections in our DFT code, Pt1's d orbitals hold 9.02 electrons, and dxy + dx²−y² − (dxz + dyz)/2 − dz² is 0.00, with z along the axis of Vzz; Pt2's d orbitals hold 9.01 electrons, and dxy + dx²−y² − (dxz + dyz)/2 − dz² is −0.02, with z along the axis of Vzz; Pt3's d orbitals hold 9.08 electrons, and dxy + dx²−y² − (dxz + dyz)/2 − dz² is −0.07, with z along the axis of Vzz. These counts move charge from anions to cations, so they compare only between sites with like neighbours, and to about 0.03 electron. A positive imbalance makes Vzz more positive, but uneven p orbitals, which aren't counted, often outweigh it.", "The gradient at Pt1, Pt2 and Pt3 is what is left of large parts that cancel.", "The gradient at Ni is less sure than the known error says. In our repeats of gradients over 0.3 × 10²¹ V/m² that passed our other checks, our DFT code's and VASP's sizes differed by over a quarter at 17 of 48 sites of Ni, against 4% of the sites of most other elements.", "At Ni and Sn, a coarser mesh of k-points may change the gradient by up to a quarter, or by 0.04 × 10²¹ V/m² where it is small.", "We haven't compared a gradient at Pt1, Pt2 and Pt3 with measurement, so the known error doesn't cover it.", "The remaining notes are on the crystal's structure and ground state.", "The magnetic order is undecided, since the lowest states are too close to rank with confidence."]}, "run_times": {"this_property": ["Our DFT code, r²SCAN single point with electric field gradients (18 atoms, 784 k-points, spin-polarised): 5.3 min on 16 vCPUs (Intel Xeon).", "Our DFT code, r²SCAN single point with electric field gradients on a coarser k-mesh as a check (18 atoms, 400 k-points, spin-polarised): 84 s on 16 vCPUs (Intel Xeon).", "Our DFT code, r²SCAN single point (18 atoms, 392 k-points, spin-polarised): 1.9 min on 16 vCPUs (AMD EPYC).", "Together these used 2.3 vCPU-hours."]}}